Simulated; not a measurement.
{"formula": "CaBiTaO5", "space_group": "Pbca", "property": "relaxed structure and formation energy", "method": {"name": "r²SCAN", "program": "dft", "known_error": "On oxides and halides in our tests, it missed measured formation enthalpies by 0.07 eV per atom and volumes by 1% on average. Its competing phases and elements may have used any of our builds. Put on one zero, their energies agreed within 0.13 meV per atom in nine of ten, but about one magnetic run in fifty ended in another state."}, "notes": ["The values with spin–orbit coupling rest on a further run, with no atom moved. All the others leave it out. In our tests on four compounds of Pb, formation energies lay 0.12 eV per atom below measured enthalpies on average without the coupling, and 0.03 below with it.", "The hull is built from a list of measured and predicted phases of these elements, in the same method. Most of those were relaxed by a learned potential and then loosely by DFT, which in a few left the potential's cell as it was.", "In our tests the cohesive energies of 22 transition metals missed by 0.4 eV per atom on average, and a compound carries its elements' errors in proportion.", "Without spin–orbit coupling, which lowers free atoms of Tl, Pb, Bi and Po, the cohesive energy is too high.", "A label such as O1 counts that element's sites, in the structure's order.", "The formation energy is relative to fcc Ca, rhombohedral Bi, bcc Ta and O₂ molecules.", "With spin–orbit coupling a gap in r²SCAN is usually too narrow, so it needn't be nearer the real one than the gap without."], "caution": "Some of these results are doubtful; see the notes after them.", "structure": {"cell": {"a": 5.482, "b": 16.082, "c": 10.413}, "sites": [["Ca", "8c", 0.0257, 0.069, 0.1342], ["Bi", "8c", 0.0431, 0.7434, 0.145], ["Ta", "8c", 0.0313, 0.5748, 0.8825], ["O", "8c", 0.0911, 0.1758, 0.6918], ["O", "8c", 0.222, 0.6387, -0.0047], ["O", "8c", 0.2158, 0.031, 0.5084], ["O", "8c", 0.2534, 0.5232, 0.7646], ["O", "8c", 0.2461, 0.6683, 0.2761]], "relaxed_in": "r²SCAN", "before_relaxation": {"source": "a calculated one from the Alexandria database", "space_group": "Pbca", "cell": {"a": 5.51, "b": 16.488, "c": 10.738}, "sites": [["Ca", "8c", 0.0277, 0.062, 0.1336], ["Bi", "8c", 0.0358, 0.7334, 0.1458], ["Ta", "8c", 0.0109, 0.5852, 0.8785], ["O", "8c", 0.1078, 0.1843, 0.6907], ["O", "8c", 0.207, 0.6377, 0], ["O", "8c", 0.2312, 0.0377, 0.5222], ["O", "8c", 0.2382, 0.5288, 0.7748], ["O", "8c", 0.2381, 0.6595, 0.2742]]}}, "values": {"formation_energy_eV_per_atom": -2.669, "energy_above_hull_meV_per_atom": 30, "cohesive_energy_eV_per_atom": 5.99, "band_gap_eV": 3.58, "gap_is_direct": false, "least_direct_gap_eV": 3.63, "density_g_per_cm3": 7.38, "volume_Å3_per_atom": 14.34, "magnetic_order": "none", "formation_energy_with_spin_orbit_eV_per_atom": -2.611, "band_gap_with_spin_orbit_eV": 3.27, "least_direct_gap_with_spin_orbit_eV": 3.32, "dimensions_of_bonding": 3, "is_polar": false, "nearest_neighbours_Å": {"Ta–O": 1.88, "Bi–O": 2.14, "Ca–O": 2.29}, "neighbours": {"Ca": "7 O at 2.29 to 2.51 Å", "Bi": "6 O (5 at 2.14 to 2.50 and 1 at 2.97 Å)", "Ta": "6 O (4 at 1.88 to 1.92 and 2 at 2.31 to 2.37 Å)", "O1": "1 Ta at 1.92 Å and 2 Bi at 2.26 and 2.44 Å", "O2": "1 Ta at 1.88 Å, 1 Ca at 2.29 Å and 2 Bi at 2.50 and 2.97 Å", "O3": "2 Ta at 1.90 and 2.37 Å and 2 Ca at 2.34 and 2.51 Å", "O4": "2 Ta at 1.92 and 2.31 Å and 2 Ca at 2.35 and 2.37 Å", "O5": "2 Bi at 2.14 and 2.19 Å and 2 Ca at 2.38 and 2.51 Å"}, "shortest_distances_of_other_pairs_Å": {"Ta–Ta": 3.45, "Ca–Ta": 3.47, "Bi–Bi": 3.51, "Ca–Ca": 3.58, "Ca–Bi": 3.65, "Bi–Ta": 3.83}, "lowest_mixture_of_other_formulas": [{"formula": "CaBi2Ta2O9", "space_group": "Cmc2_1", "share_of_atoms": 0.656, "formation_energy_eV_per_atom": -2.607, "structure_is_from": "the Materials Project"}, {"formula": "Ca4Ta2O9", "space_group": "P2_1/c", "share_of_atoms": 0.234, "formation_energy_eV_per_atom": -3.342, "structure_is_from": "the Materials Project"}, {"formula": "CaBi2O4", "space_group": "C2/c", "share_of_atoms": 0.109, "formation_energy_eV_per_atom": -1.875, "structure_is_from": "the Materials Project"}], "energy_above_that_mixture_meV_per_atom": 30}, "notes_on_the_results": {"notes": ["DFT reaches this structure both by itself and after a learned potential has taken the relaxation's first steps. No distortion of lower symmetry was looked for, except any that an order of spins or orbitals brings, so the crystal may be unstable against one.", "Through its 7 O, Ca shares edges with 3 Ca, 2 Bi and 4 Ta, and corners with 2 Bi and 1 Ta. Through its 6 O, Bi shares edges with 2 Ca and 2 Bi, and corners with 2 Ca, 2 Bi (Bi–O–Bi 96°) and 4 Ta. Through its 6 O, Ta shares edges with 4 Ca and 1 Ta, and corners with 1 Ca, 4 Bi and 2 Ta (Ta–O–Ta 133°).", "No moments survive from a start with parallel spins.", "The band gap is indirect, from a point near k = (0.3, 0, 0) to Γ. The least direct gap lies at Γ. Here k is in the reciprocal axes of the conventional cell.", "Its band edges weren't searched for again with spin–orbit coupling, so its gap with that may be too wide.", "Without spin–orbit coupling, a wide gap in r²SCAN of an oxide of Bi is typically within about 10% of the measured edge of absorption."]}, "run_times": {"relaxation_and_ground_state": ["The learned potential PET-MAD, first guess at the structure, which DFT may not use (64 atoms): 22 s on 4 vCPUs (AMD EPYC).", "r²SCAN single point, 3 runs (64 atoms): from 25 s (48 k-points) to 56 s (12 k-points, spin-polarised) on 16 vCPUs (Intel Xeon), summing to 1.8 min.", "r²SCAN single point (64 atoms, 6 k-points): 25 s on 4 vCPUs (Intel Xeon).", "r²SCAN relaxation, 2 runs (64 atoms): 23 s (6 k-points, 9 steps) and 27 s (12 k-points, 8 steps) on 16 vCPUs (Intel Xeon).", "r²SCAN single point with band energies, 3 runs (64 atoms, 12 k-points): from 17 s (bands at 15 k-points) to 72 s (bands at 40 k-points) on 16 vCPUs, summing to 1.9 min.", "r²SCAN+SOC single point with band energies (64 atoms, 6 k-points, bands at 14 k-points): 81 s on 16 vCPUs (AMD EPYC).", "Together these used 96 vCPU-minutes."]}}